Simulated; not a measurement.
{"material": "amorphous Ge₄₀Si₁₂Te₂₈Se₂₀", "family": "infrared chalcogenide glasses", "design": {"base": "Ge", "second": "Te", "second_percent": 28, "third": "Se", "third_percent": 20, "fourth": "Si", "fourth_percent": 12}, "nominal_atomic_percent": {"Ge": 40.0, "Se": 20.0, "Si": 12.0, "Te": 28.0}, "method": "One cell of this glass, which learned potentials quenched from the melt and DFT then relaxed. One cell's values scatter about the glass's. The melts were cooled under a load, which was chosen to bring six trial glasses near their measured densities. So fast a quench leaves more disorder than a real glass has, and the composition may really crystallise or unmix. VASP then calculated the cells in r²SCAN+rVV10 at one k-point, without spin. A cell counts as relaxed if no force is over 0.15 eV/Å. A learned potential proposes how the ions follow a strain or a field, and directions in which it slides are pinned. That can leave one cell's modulus a fifth too high. The moduli are Voigt's averages, an upper bound. Neighbours are counted within 0.4 Å of the sum of their covalent radii but not across four-membered rings, and their means are over the atoms. The mean bond length averages each kind of bond's median. The formation energy is from the elements' crystals and molecules, whose runs had their own cutoff and k-meshes, with no correction. The electrons' responses are plain r²SCAN's. The spectrum is of independent electrons on a finer mesh, with the empty bands raised by HSE06's shift. Tauc's line is fitted where α is 100,000 to 400,000 per cm. The index is at 1550 nm, from that spectrum alone. The index leaves out the defects' absorption, below the Tauc gap or under 0.25 eV in r²SCAN. A nearly gapless cell's index can be a fifth from the others'.", "check_against_measurements": {"summary": "Against measurements on chalcogenide films and glasses, this method's mean error, and its root-mean-square error in a change, were: density 3% low and 4% (32 cases, and 1 with no value); Young's modulus 14% low and 20% (32 cases); index 7% high and 11% (18 cases); dielectric constant κ 4% high and 24% (8 cases, and 2 with no value); Tauc gap 22% low and 29% (27 cases). Over amorphous materials of all sorts, they were 1% high and 2% for 50 bond lengths, and 1% high and 13% for 53 coordination numbers. Between like materials the Tauc gap did no better than predicting no change. There were too few cases to judge dielectric constant κ. No formation energy or thermal conductivity was compared.", "properties": {"density": {"bar": "met", "least_change_taken_as_resolved": "10%"}, "Young's modulus": {"bar": "missed, with an error in a change of 20%, against a bar of 13% and 44% for predicting no change", "least_change_taken_as_resolved": "22%"}, "refractive index": {"bar": "missed, with an error in a change of 11%, against a bar of 3.5% and 22% for predicting no change", "least_change_taken_as_resolved": "13%"}, "mean bond length": {"bar": "missed, with an error in a change of 2.7% among films, against a bar of 2% and 22% for predicting no change", "least_change_taken_as_resolved": "4%"}, "mean coordination number": {"bar": "missed, with an error in a change of 13% (15% among films), against a bar of 10% and 69% for predicting no change", "least_change_taken_as_resolved": "17%"}}, "failed": {"Tauc gap, between like materials": "an error in a change of 29%, against a bar of 9% and 24% for predicting no change"}}, "atoms_in_the_cell": {"Ge": 40, "Se": 20, "Si": 12, "Te": 28}, "density_g_per_cm3": 4.793, "youngs_modulus_gpa": 27.668, "mean_coordination": 3.0, "mean_bond_length_angstrom": 2.537, "formation_energy_ev_per_atom": -0.025, "bulk_modulus_gpa": 22.425, "shear_modulus_gpa": 10.688, "failures": [], "structure_from_the_learned_potential": {"cubic_cell_side_angstrom": 14.329, "positions_angstrom": {"Ge": [[10.074, 0.766, 7.465], [13.952, 7.863, 10.778], [12.738, 0.026, 10.44], [3.641, 13.93, 2.674], [10.83, 1.707, 0.607], [6.854, 3.221, 0.754], [8.771, 6.818, 13.29], [2.007, 8.654, 10.807], [0.517, 5.411, 12.999], [14.277, 4.623, 5.697], [3.638, 8.515, 6.975], [4.348, 5.727, 13.848], [8.868, 14.027, 12.597], [5.898, 9.536, 7.174], [6.44, 9.628, 9.618], [4.711, 7.256, 3.896], [2.36, 10.28, 12.632], [9.875, 7.789, 0.993], [7.734, 5.636, 10.034], [4.606, 11.1, 13.312], [9.802, 10.316, 0.776], [10.865, 1.6, 9.674], [5.988, 7.356, 10.514], [13.201, 8.517, 13.102], [8.78, 2.4, 6.105], [12.121, 1.836, 4.401], [10.621, 4.002, 9.081], [13.262, 11.7, 14.304], [7.96, 8.806, 5.838], [7.141, 0.272, 9.047], [8.902, 9.751, 9.497], [3.561, 6.845, 10.176], [14.146, 1.904, 11.352], [13.888, 0.574, 8.078], [8.627, 1.311, 10.746], [6.259, 10.382, 0.865], [7.679, 3.57, 11.573], [13.204, 8.341, 2.723], [1.262, 2.337, 0.255], [8.495, 13.121, 7.451]], "Se": [[1.344, 13.48, 7.226], [11.421, 7.649, 4.335], [9.182, 4.448, 13.283], [4.11, 13.415, 13.798], [1.379, 10.847, 4.572], [3.863, 0.472, 5.098], [7.756, 11.81, 12.704], [3.34, 6.325, 7.856], [2.087, 1.336, 12.194], [5.45, 4.043, 5.22], [9.919, 4.446, 2.801], [7.84, 6.771, 4.536], [0.006, 8.06, 6.718], [13.53, 3.201, 13.338], [8.283, 10.513, 4.204], [14.104, 3.025, 3.851], [5.598, 3.418, 12.895], [7.641, 5.689, 7.65], [1.136, 12.169, 11.722], [4.648, 9.659, 2.896]], "Si": [[10.46, 3.512, 4.849], [12.185, 0.442, 6.373], [0.165, 11.762, 6.333], [9.714, 6.709, 3.192], [5.391, 1.923, 4.323], [0.164, 10.008, 7.862], [5.944, 11.443, 11.275], [6.077, 11.068, 4.055], [1.906, 13.616, 13.298], [6.898, 3.62, 6.96], [1.771, 8.714, 5.394], [0.402, 3.72, 9.851]], "Te": [[11.623, 4.876, 6.617], [9.767, 12.253, 9.668], [6.347, 7.848, 13.031], [12.857, 10.086, 9.701], [1.048, 2.801, 7.594], [9.726, 7.378, 10.836], [2.001, 6.963, 3.667], [12.774, 5.274, 10.078], [11.161, 10.123, 12.768], [2.591, 10.274, 8.809], [0.473, 13.811, 1.007], [2.515, 4.569, 11.093], [7.705, 0.889, 4.313], [10.043, 8.788, 7.358], [4.488, 2.162, 1.973], [12.298, 6.741, 0.552], [11.391, 0.105, 2.688], [8.218, 0.813, 0.538], [5.563, 2.395, 8.667], [12.105, 12.303, 5.825], [5.206, 11.875, 6.251], [1.971, 4.981, 0.833], [5.024, 13.406, 10.041], [5.768, 5.996, 1.77], [12.017, 10.775, 2.26], [11.418, 13.896, 13.266], [6.243, 12.785, 2.272], [0.874, 9.457, 0.296]]}}, "structure_relaxed_by_dft": {"cubic_cell_side_angstrom": 14.274, "positions_angstrom": {"Ge": [[10.061, 0.682, 7.5], [13.585, 8.049, 10.579], [12.819, 14.254, 10.418], [3.758, 13.83, 2.62], [10.886, 1.686, 0.576], [6.921, 3.319, 0.742], [8.62, 6.801, 13.307], [1.8, 8.592, 10.696], [0.561, 5.472, 12.86], [0.024, 4.605, 5.629], [3.607, 8.462, 6.935], [4.353, 5.662, 13.755], [8.781, 14.018, 12.572], [5.865, 9.484, 7.114], [6.406, 9.632, 9.546], [4.639, 7.301, 3.835], [2.285, 10.192, 12.552], [9.777, 7.779, 1.041], [7.589, 5.656, 10.045], [4.549, 10.937, 13.192], [9.688, 10.285, 0.79], [10.895, 1.564, 9.676], [5.857, 7.385, 10.475], [13.18, 8.437, 13.072], [8.757, 2.377, 6.191], [12.071, 1.822, 4.432], [10.65, 3.981, 9.089], [13.265, 11.622, 14.238], [7.91, 8.712, 5.826], [7.047, 0.285, 8.932], [8.875, 9.706, 9.47], [3.455, 6.845, 10.136], [14.184, 1.9, 11.316], [13.903, 0.544, 8.061], [8.609, 1.267, 10.643], [6.288, 10.34, 0.776], [7.657, 3.544, 11.491], [13.139, 8.293, 2.557], [0.942, 2.335, 0.436], [8.41, 13.04, 7.319]], "Se": [[1.357, 13.406, 7.073], [11.485, 7.542, 4.317], [9.125, 4.423, 13.257], [4.143, 13.259, 13.804], [1.337, 10.712, 4.463], [3.788, 0.5, 5.04], [7.672, 11.813, 12.663], [3.319, 6.265, 7.831], [2.084, 1.41, 12.46], [5.462, 4.045, 5.205], [9.9, 4.381, 2.816], [7.861, 6.646, 4.569], [14.254, 8.029, 6.812], [13.378, 3.333, 13.143], [8.196, 10.379, 4.143], [14.037, 3.016, 3.79], [5.627, 3.319, 12.842], [7.701, 5.685, 7.665], [1.124, 12.183, 11.721], [4.552, 9.66, 2.758]], "Si": [[10.419, 3.493, 4.892], [12.164, 0.417, 6.376], [0.155, 11.708, 6.198], [9.721, 6.647, 3.213], [5.381, 1.913, 4.329], [0.152, 10.071, 7.818], [5.886, 11.443, 11.189], [6.007, 11.004, 3.963], [1.941, 13.541, 13.361], [6.872, 3.641, 6.979], [1.703, 8.623, 5.387], [0.584, 3.619, 9.76]], "Te": [[11.648, 4.855, 6.626], [9.712, 12.252, 9.61], [6.234, 7.982, 12.979], [12.881, 10.514, 9.67], [1.168, 2.739, 7.49], [9.662, 7.307, 10.856], [1.94, 6.865, 3.658], [12.905, 5.168, 9.987], [11.067, 10.021, 12.756], [2.6, 10.227, 8.764], [0.536, 13.647, 1.165], [2.605, 4.512, 11.078], [7.649, 0.787, 4.454], [10.041, 8.86, 7.297], [4.545, 2.162, 1.953], [12.145, 6.663, 0.521], [11.37, 0.093, 2.688], [8.215, 0.901, 0.57], [5.526, 2.511, 8.745], [12.029, 12.256, 5.738], [5.133, 11.809, 6.165], [2.024, 4.908, 0.772], [4.939, 13.465, 10.073], [5.757, 5.957, 1.764], [11.95, 10.743, 2.225], [11.317, 13.754, 13.205], [6.413, 12.744, 2.231], [0.981, 9.416, 0.391]]}}, "run_times": ["melt and quench on a learned NEP in LAMMPS, and an anneal on PET-MAD-S 1.6, 6 runs (100 atoms): 724 to 1,324 s each on 4 vCPUs (AMD EPYC, Intel Xeon).", "r²SCAN+rVV10 relaxation in VASP, 6 runs (100 atoms): 340 to 1,157 s each on 16 vCPUs (AMD EPYC, Intel Xeon).", "r²SCAN response to a field in VASP, 4 runs (100 atoms): 1,147 to 2,859 s each on 16 vCPUs (AMD EPYC, Intel Xeon).", "r²SCAN+rVV10 force constants in VASP, 4 runs (100 atoms): 585 to 946 s each on 16 vCPUs (AMD EPYC).", "r²SCAN+rVV10 elastic constants in VASP, 6 runs (100 atoms): 850 to 1,157 s each on 16 vCPUs (AMD EPYC).", "HSE06 levels in VASP, 4 runs (100 atoms): 176 to 202 s each on 16 vCPUs (AMD EPYC).", "r²SCAN optical spectrum in VASP, 4 runs (100 atoms): 540 to 704 s each on 16 vCPUs (AMD EPYC)."]}